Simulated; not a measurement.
{"formula": "ScPS4", "space_group": "P-1", "property": "core-level binding energy in X-ray photoemission", "of": {"line": "S 2p3/2"}, "method": {"name": "HSE06 without the valence electrons' spin–orbit coupling, with a core electron taken out of one atom in a supercell of 48 atoms, and the valence electrons relaxed (ΔSCF)", "program": "dft", "known_error": "In our tests without moments, this calculation in HSE06 missed 25 measured lines of B to Ti by 0.45 eV on average, mostly on the low side."}, "notes": ["The hole leaves the supercell charged. The DFT code adds 0.38 eV for its periodic images, with the electrons' permittivity of 4.4 to 6.5 that it gives in r²SCAN.", "Counted from the valence band's top, an energy tells as much of that top as of the atom's charge, and a spectrum that is counted from the Fermi level would lie higher.", "The sites of S are numbered as the structure lists them, and a value without a site is the mean over its atoms.", "The energies are the calculation's own, with no measured line to set their scale. In the supercell, the DFT code's search for a lower state of the electrons was off. Satellites, vibrations and surfaces are left out.", "The remaining notes are on the crystal's structure and ground state.", "The gap in r²SCAN+rVV10 is typically 20 to 30% too narrow, by our tests."], "values": {"binding_energy_from_the_valence_band_top_eV": 160.39, "binding_energy_from_the_valence_band_top_by_site_eV": {"S1": 160.48, "S2": 160.42, "S3": 160.46, "S4": 160.22}, "counted_from": "the valence band's top"}, "structure": {"cell": {"a": 6.199, "b": 6.452, "c": 6.679, "alpha": 85.72, "beta": 88.61, "gamma": 81.59}, "sites": [["Sc", "2i", 0.2056, 0.1967, 0.0648], ["P", "2i", 0.3095, 0.7653, 0.8086], ["S", "2i", 0.0835, 0.0285, 0.7451], ["S", "2i", 0.1161, 0.5366, 0.7827], ["S", "2i", 0.4031, 0.7817, 0.0998], ["S", "2i", 0.423, 0.2612, 0.3677]], "relaxed_in": "r²SCAN+rVV10", "starting_structure": "a calculated one from the Materials Project"}, "ground_state": {"method": "r²SCAN+rVV10", "program": "dft", "energy_above_hull_meV_per_atom": 0, "magnetic_order": "none"}, "notes_on_the_results": {"notes": ["The same calculation in plain r²SCAN gives a mean of 162.80 eV. Part of that difference is the core's own, and alike in all of the element's crystals.", "The energies include +0.05 eV, by which a finer search of the k-points moves their zero in the ground state's own functional."]}, "run_times": {"this_property": ["HSE06 single point (12 atoms, 32 k-points): 61 s on 16 vCPUs (AMD EPYC).", "r²SCAN DFPT permittivity and Born charges with their ground state (12 atoms, 90 k-points, 144-point k-mesh for the field's response in a reduced basis): 2.6 min on 16 vCPUs (Intel Xeon).", "pydefect, image-charge correction: 2 s on 4 vCPUs (AMD EPYC).", "HSE06 ΔSCF core-level binding energy from a ground state and a spin-polarised core-hole run, 4 runs (48 atoms, 8 k-points): 13 to 24 min each on 32 vCPUs (AMD EPYC), summing to 66 min.", "r²SCAN+rVV10 single point (12 atoms, 32 k-points): 12 s on 4 vCPUs (Intel Xeon).", "r²SCAN single point (12 atoms, 32 k-points): 6 s on 4 vCPUs (Intel Xeon).", "r²SCAN ΔSCF core-level binding energy from a ground state and a spin-polarised core-hole run, 4 runs (48 atoms, 8 k-points): 35 to 90 s each on 16 vCPUs (AMD EPYC), summing to 3.3 min.", "Together these used 37 vCPU-hours."]}}